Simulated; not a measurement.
{"formula": "CuHg2AlS4", "space_group": "I-4", "property": "vacancy", "of": {"defect": "S vacancy", "charge": 0}, "method": {"name": "r²SCAN supercell, relaxed in a fixed cell", "program": "dft", "known_error": "In 25 pure metals the vacancy's energy was 0.3 eV from the measured one on average and up to 1.1 eV off, and five vacancies other than O's in compounds with a gap were 0.2 to 1.1 eV too low; no alloy or metallic compound was checked, and of magnetic compounds only two oxides, whose O vacancies were 0.3 and 0.9 eV too high."}, "notes": ["It is in a supercell of 64 atoms that repeats every 11.3 Å.", "In the compound the chemical potential of S is at most its element's, and wherever it is lower, the vacancy costs less by as much.", "Only the neutral defect was calculated, though in a crystal with a gap a charged one may cost less.", "The values leave out spin–orbit coupling.", "The remaining notes are on the crystal's structure and ground state.", "r²SCAN puts Cu's and Ag's filled d levels too high, so such a compound's gap is typically 0.6 to 1.1 eV too narrow, and can close."], "values": {"formation_energy_with_its_atom_put_in_its_element_eV": 2.08, "the_same_with_no_atom_moved_eV": 3.61, "element_as": "orthorhombic S₈ (space group Fddd)", "change_of_net_moment_muB": 0.0}, "structure": {"cell": {"a": 5.648, "c": 10.938}, "sites": [["Cu", "2a", 0, 0, 0], ["Hg", "2b", 0, 0, 0.5], ["Hg", "2c", 0, 0.5, 0.25], ["Al", "2d", 0, 0.5, 0.75], ["S", "8g", 0.2057, 0.2531, 0.8745]], "relaxed_in": "r²SCAN", "starting_structure": "a calculated one from the Alexandria database"}, "ground_state": {"method": "r²SCAN", "program": "dft", "energy_above_hull_meV_per_atom": 16, "magnetic_order": "none"}, "notes_on_the_results": {"notes": ["Relaxing moves the nearest atoms: 1 Al by 0.02 Å outwards; 1 Cu by 0.53 Å outwards; 2 Hg by between 1.47 Å inwards and 0.40 Å outwards. The distances that shorten by 0.4 Å or more, to under 3.6 Å, are 1 Al–Hg from 3.93 to 2.72 Å, 1 Hg–Hg from 3.93 to 3.31 Å and 1 Cu–Hg from 3.99 to 3.44 Å.", "The crystal's gap in r²SCAN is 0.50 eV, and the vacancy leaves no level deep in it, and no free electrons or holes. Its filled levels lie in the valence band or near it, so any electrons that it frees lie that low, which doesn't rule out a deep donor.", "A learned potential (PET-OMat) gave DFT its first guess. It also pushed the atoms around this vacancy to look for other minima, and the lowest that it reached in that way led DFT to the form that counts. Such a search can miss a still lower one. Also relaxed: the same site from its first guess, 0.03 eV higher (its largest move is Hg's 1.01 Å and its shortest new contact is Hg–Hg at 2.71 Å)."]}, "run_times": {"this_property": ["The learned potential PET-OMat, relaxations of a supercell with a vacancy (63 atoms, 1 defect position): 61 s on 16 vCPUs (AMD EPYC).", "r²SCAN relaxation in a fixed cell, 4 runs (2×2×2 k-mesh): from 82 s (63 atoms, 7 steps) to 2.4 min (64 atoms, 6 steps) on 16 vCPUs (Intel Xeon), summing to 7.7 min.", "r²SCAN single point, 9 runs (63 atoms): from 28 s (2×2×2 k-mesh) to 2.2 min (32 k-points) on 16 vCPUs, summing to 12 min.", "r²SCAN single point (8 atoms, 4×4×4 k-mesh): 6 s on 4 vCPUs (Intel Xeon 6975P-C).", "Together these used 5.6 vCPU-hours.", "Its runs, timed or not, include those on the perfect crystal, but not any shared ones behind its element's energy."]}}